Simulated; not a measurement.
{"formula": "Cs3ReCl8", "space_group": "P6_3mc", "property": "magnetic ground state among collinear orders", "method": {"name": "r²SCAN+rVV10", "program": "dft", "known_error": "On insulators without a U in our tests, it told rightly whether a magnet has a net moment or is an antiferromagnet in 124 of 135, missed measured ordered moments by 0.4 μB on average, and gave an order to 9 of 22 that really have none. Its competing phases and elements may have used any of our builds. Put on one zero, their energies agreed within 0.13 meV per atom in nine of ten, but about one magnetic run in fifty ended in another state."}, "notes": ["The moments are spins alone, and a site's is that within a sphere whose radius is about 0.4 of its atom's shortest bond. That holds only a third to three quarters of a 4d or 5d ion's spin.", "A label such as Cl2 counts that element's sites, in the structure's order.", "The values with spin–orbit coupling rest on a further run, with no atom moved and the spins started along c. All the others leave it out.", "The ground state's two gaps alone don't show whether spin–orbit coupling has inverted the bands.", "Without a U, the gap in r²SCAN+rVV10 of a compound with moments on an open d shell can be several times too narrow.", "The magnetic orders were compared without spin–orbit coupling, which is strong on Re, and can change which is lowest."], "caution": "Some of these results are doubtful; see the notes after them.", "structure": {"cell": {"a": 9.997, "c": 8.815}, "sites": [["Cs", "6c", 0.1532, 0.8468, 0], ["Re", "2b", "1/3", "2/3", 0.4455], ["Cl", "2a", 0, 0, 0.2524], ["Cl", "2b", "1/3", "2/3", 0.9248], ["Cl", "6c", 0.2246, 0.7754, 0.601], ["Cl", "6c", 0.4437, 0.5563, 0.2944]], "relaxed_in": "r²SCAN+rVV10", "starting_structure": "a calculated one from the Alexandria database"}, "values": {"magnetic_order": "ferromagnetic", "kind_of_order_is_decided_in_this_method": false, "net_moment_μB_per_formula_unit": 2.0, "magnetisation_T": 0.061, "site_moments_μB": {"Re": 1.35, "Cl2": -0.18, "Cl4": 0.04}, "with_spin_orbit": {"sizes_of_spin_moments_μB": {"Re": 1.29, "Cl": {"from": 0.0, "to": 0.16}}, "net_spin_moment_μB_per_formula_unit": 1.93}, "without_it_on_the_same_k_points": {"sizes_of_spin_moments_μB": {"Re": 1.34, "Cl": {"from": 0.0, "to": 0.17}}, "net_spin_moment_μB_per_formula_unit": 2.0}, "list_of_orders": [{"order": "parallel spins", "energy_meV_per_magnetic_atom": 0}, {"order": "spins opposed in 1/3 of the Re–Re pairs at 7.26 Å", "energy_meV_per_magnetic_atom": 0.7}, {"order": "spins opposed in 2/3 of the Re–Re pairs at 7.26 Å", "energy_meV_per_magnetic_atom": 1.1}, {"order": "spins opposed in all of the Re–Re pairs at 7.26 Å", "energy_meV_per_magnetic_atom": 1.4}]}, "ground_state": {"method": "r²SCAN+rVV10", "program": "dft", "energy_above_hull_meV_per_atom": 83}, "notes_on_the_results": {"notes": ["By their coarse meshes of k-points, the list's energies can be several meV off.", "The magnetic order is undecided, since the lowest states are too close to rank with confidence. One of them has opposed spins and no net moment, and the values are for another.", "This is the lowest state found from six collinear starts. The list's distances and energies, per Re, are from rougher runs with fewer k-points, on the structure relaxed from parallel spins. With the full k-points, and relaxed only where that promised a gain, the best other state lies 0.7 meV per Re higher. The list leaves out further states, from +6.8 up."]}}